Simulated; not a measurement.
{"formula": "MgRh6SiAs3", "space_group": "P-6m2", "property": "plasma frequency and Fermi velocity", "method": {"name": "r²SCAN", "program": "The DFT code and BoltzTraP2 26.3.1", "known_error": "In our tests on 28 metals, its plasma frequencies missed the measured ones by 13% in the median and were mostly too high, most of all in the magnets Fe and FeSn, at 1.7 and 2.6 times the measured."}, "notes": ["BoltzTraP2 interpolated the bands from 273 irreducible k-points. The sums over the Fermi surface are at 300 K, without spin–orbit coupling. The plasma frequency is Drude's, unscreened. All electrons are taken to have one mean free path λ, which isn't calculated. Correlations that make electrons heavier are left out."], "values": {"plasma_frequency_eV": 3.15, "rms_fermi_velocity_1e5_m_per_s": 3.7, "resistivity_times_mean_free_path_1e-16_ohm_m2": 19.6, "lowest_plasma_frequency_eV": 3.11, "highest_plasma_frequency_eV": 3.17, "resistivity_times_mean_free_path_along_best_axis_1e-16_ohm_m2": 19.3, "resistivity_times_mean_free_path_along_worst_axis_1e-16_ohm_m2": 20.2}, "structure": {"cell": {"a": 7.218, "c": 3.615}, "sites": [["Mg", "1a", 0, 0, 0], ["Rh", "3j", 0.5334, 0.4666, 0], ["Rh", "3k", 0.199, 0.801, 0.5], ["Si", "1c", "1/3", "2/3", 0], ["As", "3k", 0.8136, 0.1864, 0.5]], "relaxed_in": "r²SCAN", "starting_structure": "a calculated one, made by putting other elements into a structure from the Materials Project or the Crystallography Open Database and relaxing it with the learned potential PET-OMat"}, "ground_state": {"method": "r²SCAN", "program": "dft", "energy_above_hull_meV_per_atom": 0, "magnetic_order": "none"}, "notes_on_the_results": {"notes": ["The plasma frequency is 3.17 eV in the ab plane and 3.11 along c, with a root mean square of 3.15. On their own k-mesh, these sums have 0.41 states per eV and atom at the Fermi level.", "The resistivity times λ is 19.3 × 10⁻¹⁶ Ω m² in the ab plane and 20.2 along c, with a harmonic mean of 19.6."]}, "run_times": {"this_property": ["r²SCAN single point with band energies (11 atoms, 396 k-points, bands at 56 k-points): 26 s on 4 vCPUs (AMD EPYC).", "r²SCAN single point with band energies, 4 runs (11 atoms, 396 k-points): from 13 s (bands at 120 k-points) to 28 s (bands at 320 k-points) on 16 vCPUs (AMD EPYC), summing to 84 s.", "BoltzTraP2, band interpolation and Boltzmann transport, 3 runs (11 atoms, 5 bands): from 4 s (56 irreducible k-points) to 4 s (273 irreducible k-points) on 4 vCPUs (Intel Xeon), summing to 12 s.", "Together these used 25 vCPU-minutes."]}}